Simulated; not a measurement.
{"formula": "Ag2MnCl6", "space_group": "R-3", "property": "magnetic ground state among collinear orders", "method": {"name": "r²SCAN+U+rVV10 (U = 1.7 eV on Mn)", "program": "dft", "known_error": "On oxides and halides with a U in our tests, it told rightly whether a magnet has a net moment or is an antiferromagnet in 158 of 184, missed measured ordered moments by 0.3 μB on average, and gave an order to 10 of 11 that really have none. Its competing phases and elements may have used any of our builds. Put on one zero, their energies agreed within 0.13 meV per atom in nine of ten, but about one magnetic run in fifty ended in another state."}, "notes": ["The moments are spins alone, and a site's is that within a sphere whose radius is about 0.4 of its atom's shortest bond.", "In our tests on five chlorides and bromides, the gap in r²SCAN with a U was up to 1.5 eV too narrow."], "caution": "Some of these results are doubtful; see the notes after them.", "structure": {"cell": {"a": 6.421, "c": 16.416}, "sites": [["Ag", "6c", 0, 0, 0.2375], ["Mn", "3a", 0, 0, 0], ["Cl", "18f", 0.0506, 0.315, 0.0809]], "relaxed_in": "r²SCAN+U+rVV10 (U = 1.7 eV on Mn)", "starting_structure": "a guess, made by putting other elements into another crystal's structure, and relaxing or resizing it with learned potentials"}, "values": {"magnetic_order": "ferromagnetic", "kind_of_order_is_decided_in_this_method": true, "net_moment_μB_per_formula_unit": 3.0, "magnetisation_T": 0.18, "site_moments_μB": {"Ag": -0.04, "Mn": 3.28, "Cl": -0.06}, "list_of_orders": [{"order": "parallel spins", "energy_meV_per_magnetic_atom": 0}, {"order": "spins opposed in none of the Mn–Mn pairs at 6.42 Å and half at 6.61 Å", "energy_meV_per_magnetic_atom": 3.1}, {"order": "spins opposed in 2/3 of the Mn–Mn pairs at 6.42 Å and 1/3 at 6.61 Å", "energy_meV_per_magnetic_atom": 5.3}, {"order": "spins opposed in none of the Mn–Mn pairs at 6.42 Å and all at 6.61 Å", "energy_meV_per_magnetic_atom": 6.1}]}, "ground_state": {"method": "r²SCAN+U+rVV10", "program": "dft", "energy_above_hull_meV_per_atom": 47}, "notes_on_the_results": {"notes": ["By their coarse meshes of k-points, the list's energies can be several meV off.", "The crystal's relaxation moved far from the starting structure.", "This is the lowest state found from five collinear starts. The list's distances and energies, per Mn, are from rougher runs with fewer k-points, on the structure relaxed from parallel spins. With the two compared states relaxed and with the full k-points, the best other state of short period (spins opposed in 2/3 of the pairs at 6.42 Å and 1/3 at 6.61 Å) lies 5.0 meV per Mn higher. An order that turns over less often, as with two layers up and two down, or unevenly, as with one spin in four, lies closer to parallel spins, at +3.1 meV per Mn with the full k-points, but isn't counted as the best other state. The list leaves out further states, from +6.5 up.", "The electrons with a U may settle in several states, and this is the lowest that a search found in this cell."]}}